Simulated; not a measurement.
{"title": "A matched pair for the selective deposition of HfO₂: HfCp(NMe₂)₃, with aniline as the inhibitor, on W(110) and on SiO₂", "precursor": "HfCp(NMe₂)₃ [(cyclopentadienyl)tris(dimethylamido)hafnium]", "inhibitor": "aniline", "co-reactant": "H₂O [water]", "series": ["Selective deposition: each precursor, after aniline, on two surfaces. The first is bare W(110), and the second is amorphous SiO₂ with 4.1 OH per nm²", "Selective deposition: HfCp(NMe₂)₃ [(cyclopentadienyl)tris(dimethylamido)hafnium], after each inhibitor, on two surfaces. The first is bare W(110), and the second is amorphous SiO₂ with 4.1 OH per nm²"], "method": "Plane-wave PAW DFT, on periodic slabs. Learned potentials quenched any glass and proposed the poses and paths, and r²SCAN+rVV10 refined the lowest, so it gives the structures, bond lengths and charges. The other functionals' energies are single points on those structures, with hybrids only where the slab has a gap. A lower pose or path may exist, and only a few sorts of first reaction were searched. On a layer those were up to three sorts at what is left of the surface, and one attack on the inhibitor.", "known_errors": "Such calculations failed our test of whether they predict a measured selectivity. A kinetic rule, which we fixed beforehand, turned their energies into a call of growth on one surface, on the other, or with no selectivity. It was right for 22 of 50 published cases (44%), where always saying “no selectivity” is right for 25. Of the 25 selective cases it got 6 and had 3 backwards, and it called 9 of the other 25 selective. Where all the functionals agreed it was right for 19 of 38. On 24 further cases it got 11, as does that same guess. This tests the slabs, the energies and that rule together, and says nothing of any one energy's accuracy. The simpler comparisons of rates that are given here weren't tested themselves, and neither they nor the methods' agreement should be read as a forecast of whether or where a film grows. Each surface is one small, ideal patch, which is taken to stay as it is. A rate is that of the most reactive site that was found, however scarce, so a face with few such sites can seem as reactive as one with many. Steps, grain boundaries, dirt, later reactions, the precursor's decomposition in the gas and the growth of nuclei are left out, so a ratio of first steps' rates isn't a film's selectivity. This method's transition states missed our check against measurements: r²SCAN+rVV10 put 18 of 19, mostly of small molecules on silicon and metals, lower against the gas than experiments do, and was off by 0.38 eV on average (76% of their mean size, or 3.7 decades in a rate at 250 °C), and rev-vdW-DF2 by 0.30 eV (59%). A second check judged r²SCAN+rVV10's mean errors by pass marks that we fixed beforehand. Its measurements are mostly of small molecules, and its desorptions mostly of weakly bound ones, near 200 K. The 55 free-energy barriers to desorption from metals were 22% off, mostly too high, which passes, but is no better than guessing one value for all (rev-vdW-DF2 was 30% off, mostly too low, and misses). Without Au and Ag r²SCAN+rVV10's error is 32%, which would miss. The 31 on bare oxides and graphite were 18% off, which passes (rev-vdW-DF2 was 29% off, and misses). The 20 prefactors of desorption were 1.5 decades off, mostly too high, which only just passes, but is no better than guessing one value for all. The 16 free-energy barriers to a first reaction on metals were 26% off, mostly too low, which misses (rev-vdW-DF2 was 26% off, mostly too low, and misses). The 14 free-energy barriers to a layer's decomposition on metals were 51% off, mostly too high, which misses, and is no better than guessing one value for all (rev-vdW-DF2 was 50% off, and misses). The worst was four times too high, in a perfect layer that left its fragments no free site, and 3 more layers gave no value. The 10 chances that a precursor reacts at a collision were 4.2 decades off, too high in 8, which misses, and is no better than guessing one value for all (rev-vdW-DF2 was 4.0 decades off, too high in 8, and misses). About half of those references are our estimates from the dose that saturates a face, whereas the calculation is for its best site. The 12 chances that H₂ or CH₄ reacts at a collision with a metal were 1.6 decades off, too high in 12, which passes (rev-vdW-DF2 was 1.0 decades off, too high in 10, and passes). The 43 full layers' densities were 27% off, which misses. On metals the outcome was right for 42 of 43 molecules that react on heating, and 18 of 27 that leave whole, which misses. Another 5 of its slowest cases hadn't ended. No rate was checked for a precursor of Mo, Ru or Hf, on a native oxide, or for any precursor on a layer. The SiO₂ slab isn't in its lowest form. The values here count from the slab as it was prepared, unless they say otherwise.", "definitions": "Energies are electronic ones, in eV, with no zero-point term. A binding energy, a top and a reaction energy count from the surface and the molecule apart, and are negative where they lie lower. A reaction's top is its highest saddle, or what stands in for one, and its products may lie higher still. Its barrier is that top above the whole molecule's bound state, as it's given. No barrier was searched between that state and the gas or a path's start, so the desorption barrier is taken as the binding's size. A reaction's values are those of the site where its path was followed, and its product may lie lower at another. A table of the fastest reaction's rates takes each method's own fastest at each temperature. But on a layer each reaction's way in from the gas was followed too, and gives the top where it's the harder step. A layer's loss counts from the intact layer, with any co-reactant apart. It's that of one of the better-held molecules, so a weaker one may go sooner, and the last ones later. A method that has no value for it is given r²SCAN+rVV10's in the fates. Those and the uptakes are a freshly dosed layer's, before any co-reactant. A star marks what is bound to the surface, and ·H a molecule or ligand that has taken up a hydrogen.", "rates": {"about": "Rates are by transition-state theory, from each named method's energies on r²SCAN+rVV10's structures, with a value for each temperature. The spread is the range of the methods' logarithms. rev-vdW-DF2 and optB88-vdW are close kin, so their agreement shows little. Gases are ideal, with their translation, rigid rotation, symmetry number and spin. Calculated vibrations are r²SCAN+rVV10's harmonic ones, of the whole molecule and of the surface's light atoms that it engages. A small imaginary one counts as real, and any under 50 cm⁻¹ is raised to that. Estimated vibrations come from a rule of ours, which turns a gas's rigid motions into soft vibrations and is fitted to calculated ones, so their prefactors are only typical ones. On 919 calculated states, most of them outside that fit, it misses the free energy's thermal part by 12% on average (about 13-fold in a rate at 280 °C), and by far more with bulky ligands, so it's shifted to match a like calculated state where there is one. For a bulky precursor that is bonded or reacting on an insulator's layer, that shift instead comes from fits of ours to how tightly its structure is held, made on about 4,000 calculated states. With each face left out in turn, they miss those states' thermal part by 5% on average (about threefold in a rate at 250 °C). They're less sure in the most crowded states, and at a top that is no saddle. On a conductor's layer the same fits are used, and are less sure, since they were made on insulators. They're corrected there by half of their mean miss on the clean face, for that precursor or else for others. Every site is taken to cover 0.2 nm², to match the calculated one, to ignore its neighbours and to trap each molecule that strikes it while it's empty. Desorption follows from that by detailed balance. “At once” marks a constant over kT/h, about 10¹³ s⁻¹, where this theory fails and no spread is given. A reaction's rate is how fast an unreacted site is converted for good, if that were its only reaction. A product can fall back until its by-product leaves, or until a further step uses it up, which is assumed to take a second. Only the time that a site spends unreacted is counted, so a rate can exceed that step's. A layer's group that leaves as a molecule counts as lost only once it's in the gas. An H atom that splits off an arriving molecule on a metal is assumed not to return. The rate includes the wait for a molecule, so it can't exceed the collisions, and methods that all reach that limit may still differ on the barrier. Tunnelling, other conformers and a weakly bound molecule's free gliding are left out, so the spread isn't the whole error. These are single steps on an ideal face, and not rates of growth.", "celsius": [150, 250, 350], "pressures_Pa": {"precursor": 10, "inhibitor": 100, "co-reactant": 100}}, "surfaces": {"W(110)": {"is": "bare W(110)", "work_function_eV": {"r²SCAN+rVV10": 4.99}}, "SiO₂": {"is": "amorphous SiO₂ with 4.1 OH per nm²", "note": "This is one patch of 1.5 nm² of one glass, whose sites differ from each other and from other patches'. It has strained small rings, and hollows about 5 Å deep.", "slab's_band_edges_from_the_vacuum_eV": {"r²SCAN+rVV10": {"highest_filled": -8.15, "lowest_empty": -1.93}, "HSE06-D3(BJ)": {"highest_filled": -9.09, "lowest_empty": -1.75}}}}, "precursor_on_the_clean_surfaces": {"W(110)": {"cell": "1.13 nm², 64 atoms before the gas, 3×3 k-points and 510 eV", "doubts": ["Some of these results are doubtful; see the notes after them."], "whole_molecule": {"held_by": "3 bonds between its Hf and the face's W, 7 bonds between its C and the face's W and 2 bonds between its N and the face's W", "shortest_distances_Å": {"its Hf to the face's W": 2.91, "its C to the face's W": 2.22, "its N to the face's W": 2.3}, "its_most_stretched_bond": "Hf–C, by 90%", "bader_charge_of_the_bound_molecule_e": -1.34, "binding_energy_eV": {"r²SCAN+rVV10": -4.46, "rev-vdW-DF2": -3.85, "optB88-vdW": -3.6, "spread": "0.86 eV (19%)"}, "vibrations": "calculated", "desorption": {"log10_prefactor_per_second_at_250_C": 22.3, "log10_rate_constant_per_second": {"r²SCAN+rVV10": [-31.5, -21.2, -14.2], "rev-vdW-DF2": [-24.2, -15.3, -9.3], "optB88-vdW": [-21.2, -12.9, -7.2], "spread": [10.3, 8.3, 7.0]}}}, "fastest_reaction_by_r²SCAN+rVV10_at_250_C": {"equation": "HfCp(NMe₂)₃ → C₁₁H₂₂HfN₃* + H*, by C–H scission", "doubts": ["Its top is the highest structure on the lowest way through all that DFT's search calculated, and may be no true saddle.", "Some of these results are doubtful; see the notes after them."], "sort": "scission of one of its C–H bonds", "lengths_at_its_top_Å": {"C–H, parting": 1.48}, "bader_charge_of_the_gas's_atoms_at_its_end_e": -2.16, "barrier_eV": {"r²SCAN+rVV10": 0.51, "rev-vdW-DF2": 0.52, "optB88-vdW": 0.62, "spread": "0.11 eV (22%)"}, "vibrations": "calculated", "log10_prefactor_per_second_at_250_C": 12.9, "notes_on_the_results": {"doubts": ["An approximate top stands in for its transition state, so its rate is rough.", "On its path the molecule comes near its periodic image, so the values include that contact."]}}, "log10_rate_of_the_fastest_reaction_per_site_per_second": {"r²SCAN+rVV10": [4.1, 4.1, 4.0], "rev-vdW-DF2": [4.1, 4.1, 4.0], "optB88-vdW": [4.1, 4.1, 4.0], "spread": [0.0, 0.0, 0.0]}, "other_reactions": [{"equation": "HfCp(NMe₂)₃ → Hf(C₅H₅)(NMe₂)₂* + NMe₂*", "doubts": ["Some of these results are doubtful; see the notes after them."], "notes_on_the_results": {"doubts": ["On its path the molecule comes near its periodic image, so the values include that contact.", "Its reaction energy is that of a lower form of the product, to which no way was calculated."]}}, {"equation": "HfCp(NMe₂)₃ → Hf(NMe₂)₃* + C₅H₅*", "no_result": "DFT followed it, but its top, its product or its rate was unsound, so its values are left out. As calculated it wasn't clearly faster than those that are given, though it might be."}], "notes_on_the_results": {"doubts": ["The bound molecule comes within 2.2 Å of its periodic image, so its energy includes that contact.", "The bound molecule has a bond far longer than in the gas (Hf–C, by 90%), so it's only loosely called whole. Its binding, and the barriers that count from it, are those of a molecule that has already opened or partly come apart."]}}, "SiO₂": {"cell": "1.45 nm², 101 atoms before the gas, 1×1 k-points and 540 eV", "doubts": ["Some of these results are doubtful; see the notes after them."], "whole_molecule": {"held_by": "1 hydrogen bond between its N and the face's H", "shortest_distances_Å": {"its N to the face's H": 1.6}, "its_most_stretched_bond": "Hf–N, by 5%", "bader_charge_of_the_bound_molecule_e": 0.15, "binding_energy_eV": {"r²SCAN+rVV10": -1.3, "rev-vdW-DF2": -1.15, "optB88-vdW": -1.51, "HSE06-D3(BJ)": -1.37, "ωB97M-V": -1.32, "spread": "0.36 eV (28%)"}, "vibrations": "calculated", "desorption": {"log10_prefactor_per_second_at_250_C": 20.6, "log10_rate_constant_per_second": {"r²SCAN+rVV10": [6.2, 9.0, 10.9], "rev-vdW-DF2": [8.0, 10.4, 12.0], "optB88-vdW": [3.7, 6.9, 9.1], "HSE06-D3(BJ)": [5.4, 8.3, 10.3], "ωB97M-V": [6.0, 8.8, 10.7], "spread": [4.3, 3.5, 2.9]}}}, "fastest_reaction_by_r²SCAN+rVV10_at_250_C": {"equation": "O–H* + HfCp(NMe₂)₃ → O–Hf(C₅H₅)(NMe₂)₂* + HNMe₂", "sort": "exchange of its NMe₂ with the face's O–H", "lengths_at_its_top_Å": {"O–H, parting": 1.85, "H–N, forming": 1.02, "Hf–O, forming": 2.92}, "barrier_eV": "Its top lies below the bound state that is given.", "reaction_energy_with_the_by_product_in_the_gas_eV": {"r²SCAN+rVV10": -1.74, "rev-vdW-DF2": -1.66, "optB88-vdW": -1.95, "HSE06-D3(BJ)": -1.9, "ωB97M-V": -1.85, "spread": "0.29 eV (17%)"}, "desorption_barrier_of_the_by_product_eV": {"r²SCAN+rVV10": 0.58, "rev-vdW-DF2": 0.46, "optB88-vdW": 0.57, "HSE06-D3(BJ)": 0.44, "ωB97M-V": 0.62, "spread": "0.18 eV (31%)"}, "vibrations": "calculated"}, "log10_rate_of_the_fastest_reaction_per_site_per_second": {"r²SCAN+rVV10": [4.1, 4.1, 4.0], "rev-vdW-DF2": [4.1, 4.1, 4.0], "optB88-vdW": [4.1, 4.1, 4.0], "HSE06-D3(BJ)": [4.1, 4.1, 4.0], "ωB97M-V": [4.1, 4.1, 4.0], "spread": [0.0, 0.0, 0.0]}, "other_reactions": [{"equation": "O–H* + HfCp(NMe₂)₃ → O–Hf(NMe₂)₃* + CpH", "doubts": ["Some of these results are doubtful; see the notes after them."], "r²SCAN+rVV10": {"reaction_energy_with_the_by_product_in_the_gas_eV": -0.67}, "notes_on_the_results": {"doubts": ["Another proposed path, which might be lower, came to nothing in DFT."]}}], "notes_on_the_results": {"doubts": ["One of its paths starts from a minimum at about -1.8 eV in r²SCAN+rVV10, which lies below the bound molecule but wasn't counted as whole. A molecule that settles there is held more firmly, and may face higher barriers, than is given."]}}}, "inhibitor_on_the_clean_surfaces": {"W(110)": {"cell": "1.13 nm², 64 atoms before the gas, 3×3 k-points and 510 eV", "whole_molecule": {"held_by": "10 bonds between its C and the face's W and 1 bond between its N and the face's W", "shortest_distances_Å": {"its C to the face's W": 2.19, "its N to the face's W": 2.28}, "its_most_stretched_bond": "C–C, by 6%", "bader_charge_of_the_bound_molecule_e": -1.12, "binding_energy_eV": {"r²SCAN+rVV10": -3.68, "rev-vdW-DF2": -3.2, "optB88-vdW": -2.91, "spread": "0.77 eV (21%)"}, "vibrations": "calculated", "desorption": {"log10_prefactor_per_second_at_250_C": 19.5, "log10_rate_constant_per_second": {"r²SCAN+rVV10": [-24.6, -16.1, -10.4], "rev-vdW-DF2": [-18.8, -11.5, -6.5], "optB88-vdW": [-15.3, -8.7, -4.2], "spread": [9.3, 7.4, 6.2]}}}, "fastest_reaction_by_r²SCAN+rVV10_at_250_C": {"equation": "aniline → NHPh* + H*, by N–H scission", "doubts": ["Some of these results are doubtful; see the notes after them."], "sort": "scission of its N–H bond", "lengths_at_its_top_Å": {"N–H, parting": 1.38}, "bader_charge_of_the_gas's_atoms_at_its_end_e": -1.82, "barrier_eV": {"r²SCAN+rVV10": 0.92, "rev-vdW-DF2": 0.89, "optB88-vdW": 0.91, "spread": "0.03 eV (3%)"}, "reaction_energy_eV": {"r²SCAN+rVV10": -3.94, "rev-vdW-DF2": -3.4, "optB88-vdW": -3.14, "spread": "0.80 eV (20%)"}, "vibrations": "calculated", "log10_prefactor_per_second_at_250_C": 13.5, "notes_on_the_results": {"doubts": ["By r²SCAN+rVV10 at 250 °C its H could return within a second, so its rate holds only if that H is carried off.", "Its reaction energy is that of a lower form of the product, to which no way was calculated."]}}, "log10_rate_of_the_fastest_reaction_per_site_per_second": {"r²SCAN+rVV10": [4.4, 5.3, 5.3], "rev-vdW-DF2": [4.8, 5.3, 5.3], "optB88-vdW": [4.5, 5.3, 5.3], "spread": [0.4, 0.0, 0.0]}, "other_reactions": [{"equation": "aniline → C₆H₆N* + H*, by C–H scission", "r²SCAN+rVV10": {"reaction_energy_eV": -3.82}}]}, "SiO₂": {"cell": "1.45 nm², 101 atoms before the gas, 1×1 k-points and 540 eV", "whole_molecule": {"held_by": "1 hydrogen bond between its N and the face's H", "shortest_distances_Å": {"its N to the face's H": 1.73}, "bader_charge_of_the_bound_molecule_e": 0.11, "binding_energy_eV": {"r²SCAN+rVV10": -1.13, "rev-vdW-DF2": -1.03, "optB88-vdW": -1.3, "HSE06-D3(BJ)": -1.16, "ωB97M-V": -1.17, "spread": "0.27 eV (24%)"}, "vibrations": "calculated", "desorption": {"log10_prefactor_per_second_at_250_C": 17.4, "log10_rate_constant_per_second": {"r²SCAN+rVV10": [5.1, 7.5, 9.0], "rev-vdW-DF2": [6.3, 8.5, 9.9], "optB88-vdW": [3.1, 5.8, 7.7], "HSE06-D3(BJ)": [4.7, 7.2, 8.8], "ωB97M-V": [4.7, 7.1, 8.7], "spread": [3.2, 2.7, 2.2]}}}, "fastest_reaction_by_r²SCAN+rVV10_at_250_C": {"equation": "OH* + aniline → NHPh* + H₂O", "doubts": ["Some of these results are doubtful; see the notes after them."], "sort": "condensation of its N–H with the face's O–H group", "lengths_at_its_top_Å": {"N–H, parting": 1.34, "O–H, parting": 1.34, "Si–N, forming": 1.85, "H–O, forming": 1.18}, "barrier_eV": {"r²SCAN+rVV10": 1.66, "rev-vdW-DF2": 1.54, "optB88-vdW": 1.68, "HSE06-D3(BJ)": 1.67, "ωB97M-V": 1.8, "spread": "0.26 eV (16%)"}, "desorption_barrier_of_the_by_product_eV": {"r²SCAN+rVV10": 0.5, "rev-vdW-DF2": 0.38, "optB88-vdW": 0.46, "HSE06-D3(BJ)": 0.39, "ωB97M-V": 0.47, "spread": "0.12 eV (24%)"}, "vibrations": "calculated", "log10_prefactor_per_second_at_250_C": 11.8, "notes_on_the_results": {"doubts": ["An approximate top stands in for its transition state, so its rate is rough.", "Its top is a saddle that a separate search of ours found, and wasn't converged again here."]}}, "log10_rate_of_the_fastest_reaction_per_site_per_second": {"r²SCAN+rVV10": [-6.4, -4.9, -4.1], "rev-vdW-DF2": [-5.8, -4.7, -4.0], "optB88-vdW": [-6.5, -3.6, -3.0], "HSE06-D3(BJ)": [-6.5, -4.7, -4.0], "ωB97M-V": [-8.1, -5.9, -5.0], "spread": [2.3, 2.3, 2.0]}, "other_reactions": [{"equation": "aniline → NHPh* + H*, by N–H scission, opening one of the face's Si–O bonds", "r²SCAN+rVV10": {"reaction_energy_eV": -0.46}, "notes_on_the_results": {"doubts": ["At 250 °C its product mostly falls back."]}}]}}, "inhibitor_layers": {"W(110)": {"form": "a layer of C₆H₆N from aniline, held by N–W and C–W bonds (aniline → C₆H₆N* + ½ H₂)", "molecules_in_the_cell": 4, "molecules_per_nm2": 2.7, "height_Å": 3.5, "bonds_to_the_face": {"N–W": {"for_each_molecule": 2.0, "mean_Å": 2.21}, "C–W": {"for_each_molecule": 6.0, "mean_Å": 2.4}}, "share_of_the_face_hidden_from_above": 0.9, "widest_opening_from_above_Å": 1.9, "widest_opening_with_one_missing_Å": 4.2, "energy_of_adding_the_first_eV": {"r²SCAN+rVV10": -3.16, "rev-vdW-DF2": -2.84, "optB88-vdW": -2.62, "spread": "0.54 eV (17%)"}, "loss_by_H₂O": {"equation": "C₆H₆N* + H₂O → aniline + OH*", "doubts": ["Some of these results are doubtful; see the notes after them."], "note": "In r²SCAN+rVV10 its top is crossed far faster than this, and the rate is set by the escape of what leaves.", "vibrations": "calculated", "notes_on_the_results": {"doubts": ["The layer is crowded, in that its weakest molecule gains 1.6 eV less than a lone one in r²SCAN+rVV10. Any one molecule's loss can relieve that, so a fast loss may only thin the layer."]}}}, "SiO₂": {"form": "a layer of C₆H₆N from aniline, held by N–Si bonds, in place of some of the face's OH (aniline + OH* → C₆H₆N* + H₂O)", "molecules_in_the_cell": 5, "molecules_per_nm2": 3.4, "height_Å": 3.9, "bonds_to_the_face": {"N–Si": {"mean_Å": 1.7}}, "hydrogen_bonds": {"the face's O–H to its N": {"for_each_molecule": 0.2, "mean_Å": 1.78}, "its N–H to the face's O": {"for_each_molecule": 0.2, "mean_Å": 2.17}}, "share_of_the_face_hidden_from_above": 0.81, "widest_opening_from_above_Å": 3.2, "widest_opening_with_one_missing_Å": 4.3, "energy_of_adding_the_first_eV": {"r²SCAN+rVV10": 0.11, "rev-vdW-DF2": 0.12, "optB88-vdW": -0.07, "HSE06-D3(BJ)": -0.05, "ωB97M-V": 0.0, "spread": "0.19 eV (173%)"}, "notes_on_the_results": {"doubts": ["By r²SCAN+rVV10 this form wouldn't be taken up in 100 s at 100 Pa and then stay for a second, between 100 and 300 °C, so the layer may not form.", "At 200 °C, with the inhibitor at 100 Pa and what it gives off at 0.1 Pa, this layer's free energy is about 0.4 eV a cell above that of a layer of 1 molecule, by r²SCAN+rVV10 and a lone molecule's thermal terms. So it would fill only with more of the inhibitor, or less of that gas."]}}}, "precursor_on_a_full_layer": {"W(110)": {"cell": "1.48 nm², with 136 atoms in the slab and its layer, 2×2 k-points and a cutoff of 510 eV", "not_searched": ["The clean face's reaction HfCp(NMe₂)₃ → Hf(NMe₂)₃* + C₅H₅* wasn't searched here."], "whole_molecule": {"held_by": "no bond or hydrogen bond, going by distances", "shortest_distances_Å": {"its H to an inhibitor's H": 2.05}, "height_of_its_Hf_above_the_undisturbed_layer's_highest_heavy_atom_Å": 1.7, "bader_charge_of_the_bound_molecule_e": -0.01, "binding_energy_eV": {"r²SCAN+rVV10": -0.97, "rev-vdW-DF2": -0.82, "optB88-vdW": -1.12, "spread": "0.30 eV (31%)"}, "vibrations": "estimated", "desorption": {"log10_prefactor_per_second_at_250_C": 19.1, "log10_rate_constant_per_second": {"r²SCAN+rVV10": [8.9, 10.9, 12.2], "rev-vdW-DF2": [10.6, 12.3, "at once"], "optB88-vdW": [7.1, 9.4, 11.0], "spread": [3.5, 2.9, null]}}}, "fastest_reaction_by_r²SCAN+rVV10_at_250_C": {"equation": "HfCp(NMe₂)₃ → C₁₁H₂₂HfN₃* + H*, by C–H scission", "doubts": ["Some of these results are doubtful; see the notes after them."], "sort": "scission of one of its C–H bonds", "lengths_at_its_top_Å": {"C–H, parting": 1.79}, "barrier_eV": {"r²SCAN+rVV10": 1.24, "rev-vdW-DF2": 1.3, "optB88-vdW": 1.39, "spread": "0.15 eV (12%)"}, "top_eV": {"r²SCAN+rVV10": 0.27, "rev-vdW-DF2": 0.48, "optB88-vdW": 0.27, "spread": "0.21 eV (78%)"}, "reaction_energy_eV": {"r²SCAN+rVV10": -0.18, "rev-vdW-DF2": 0.05, "optB88-vdW": -0.15, "spread": "0.23 eV (128%)"}, "vibrations": "estimated", "log10_prefactor_per_second_at_250_C": 11.6, "notes_on_the_results": {"doubts": ["By r²SCAN+rVV10 at 250 °C its H could return within a second, so its rate holds only if that H is carried off.", "Its product has a HfC₁₁H₂₂N₃ with no bond to the face or the layer. Whether that would stay wasn't calculated."]}}, "log10_rate_of_the_fastest_reaction_per_site_per_second": {"r²SCAN+rVV10": [-5.5, -5.2, -5.0], "rev-vdW-DF2": [-8.0, -7.2, -6.6], "optB88-vdW": [-5.5, -5.2, -4.9], "spread": [2.5, 2.0, 1.7]}, "other_reactions": [{"equation": "[C₆H₅N]H* + HfCp(NMe₂)₃ → [C₆H₅N]Hf(C₅H₅)(NMe₂)₂* + HNMe₂, where the inhibitor's group is in square brackets", "r²SCAN+rVV10": {"top_eV": 0.77, "reaction_energy_with_the_by_product_in_the_gas_eV": -0.18}}]}, "SiO₂": "It wasn't calculated, since this layer isn't shown to stay at any of these temperatures, by any of the methods."}, "precursor_on_a_layer_with_one_molecule_missing": {"W(110)": {"cell": "1.48 nm², with 123 atoms in the slab and its layer, 2×2 k-points and a cutoff of 510 eV", "not_searched": ["No further reaction was searched, since in the learned potential the precursor reacts freely with the face itself."], "whole_molecule": {"held_by": "no bond or hydrogen bond, going by distances", "shortest_distances_Å": {"its C to an inhibitor's H": 2.27}, "height_of_its_Hf_above_the_undisturbed_layer's_highest_heavy_atom_Å": 3.3, "bader_charge_of_the_bound_molecule_e": -0.05, "binding_energy_eV": {"r²SCAN+rVV10": -1.18, "rev-vdW-DF2": -1.01, "optB88-vdW": -1.27, "spread": "0.26 eV (22%)"}, "vibrations": "estimated", "desorption": {"log10_prefactor_per_second_at_250_C": 19.1, "log10_rate_constant_per_second": {"r²SCAN+rVV10": [6.4, 8.9, 10.5], "rev-vdW-DF2": [8.4, 10.4, 11.8], "optB88-vdW": [5.3, 7.9, 9.7], "spread": [3.1, 2.5, 2.1]}}}, "fastest_reaction_by_r²SCAN+rVV10_at_250_C": {"equation": "HfCp(NMe₂)₃ → C₁₁H₂₂HfN₃* + H*, by C–H scission", "doubts": ["Some of these results are doubtful; see the notes after them."], "sort": "scission of one of its C–H bonds", "lengths_at_its_top_Å": {"C–H, parting": 1.51}, "barrier_eV": {"r²SCAN+rVV10": 0.13, "rev-vdW-DF2": 0.31, "optB88-vdW": 0.52, "spread": "0.39 eV (300%)"}, "top_eV": {"r²SCAN+rVV10": -1.05, "rev-vdW-DF2": -0.71, "optB88-vdW": -0.75, "spread": "0.34 eV (32%)"}, "reaction_energy_eV": {"r²SCAN+rVV10": -2.22, "rev-vdW-DF2": -1.78, "optB88-vdW": -1.71, "spread": "0.51 eV (23%)"}, "vibrations": "estimated", "log10_prefactor_per_second_at_250_C": 11.0, "notes_on_the_results": {"doubts": ["Its saddle wasn't followed down to the reactants and the products."]}}, "log10_rate_of_the_fastest_reaction_per_site_per_second": {"r²SCAN+rVV10": [4.1, 4.1, 4.0], "rev-vdW-DF2": [4.1, 3.5, 2.4], "optB88-vdW": [4.1, 3.8, 2.7], "spread": [0.0, 0.6, 1.6]}}, "SiO₂": "It wasn't calculated, since this layer isn't shown to stay at any of these temperatures, by any of the methods."}, "comparison": {"about": "These are calculated steps on ideal slabs, and no forecast of whether or where a film grows, even where the methods agree. A rule that we built on such steps called 22 of 50 published cases of selective deposition rightly (44%), where always saying “no selectivity” gets 25. What follows comes from the same states as the rates above. The precursor's uptake is how often an empty site gains it for at least a second. Where the bound molecule stays that long, every collision is assumed to count, less any that a calculated saddle before that state turns back. Otherwise it's the collisions times the chance of its likeliest reaction that leaves its central atom there. It has a range where a product can fall back or carry that atom off, or where the whole molecule, if it ignored its neighbours, would fill most sites but leaves within a second, as the further step that uses that state up takes a second or no time. Where r²SCAN+rVV10 has a by-product leave within that second, its calculated exit is the further step, and gives no range. By our own criterion the inhibitor stays where a lone molecule takes the layer's form within 100 s at 100 Pa, and then can't return to the gas within a second. A form that loses an H to a metal, or an acidic one to a bare metallic nitride's N or a metal's adsorbed O (whose hop to the metal is assumed), stays instead unless it's over 0.2 eV uphill in free energy, with that H adsorbed or gone as H₂ at 0.1 Pa, and always where we lack the H's energy. The layer is then taken to be complete, unless heat removes one of its molecules, or takes one over the top of a scission on a metal (other than a β hydrogen's), within a second, which may only thin it, and the precursor then has no rate. Nor has it where a form that wouldn't last crosses such a top, or loses one of two fragments other than H, sooner than it returns to the gas. Otherwise, where no form stays the surface is taken to be clean, though a few molecules may still break there, and where only another form does, whose layer wasn't calculated, the precursor has no rate. A layer is full by our own cut-off on what a further molecule gains, and a missing molecule's site is as it was before the inhibitor came. Further bonds, cross-links and reactions of a molecule's leftover ligands are left out, and only a few sorts of loss were searched. A form that has given off a by-product is assumed not to return, though on a hydroxylated oxide it might, by taking a neighbouring OH's proton.", "the_inhibitor's_fate": {"W(110)": {"note": "These leave out its decomposition, which has no calculated rate.", "r²SCAN+rVV10": ["stays unless it decomposes", "stays unless it decomposes", "stays unless it decomposes"], "rev-vdW-DF2": ["stays unless it decomposes", "stays unless it decomposes", "stays unless it decomposes"], "optB88-vdW": ["stays unless it decomposes", "stays unless it decomposes", "stays unless it decomposes"]}, "SiO₂": {"r²SCAN+rVV10": ["reacts too slowly to stay", "reacts too slowly to stay", "reacts too slowly to stay"], "rev-vdW-DF2": ["reacts too slowly to stay", "reacts too slowly to stay", "reacts too slowly to stay"], "optB88-vdW": ["reacts too slowly to stay", "reacts too slowly to stay", "reacts too slowly to stay"], "HSE06-D3(BJ)": ["reacts too slowly to stay", "reacts too slowly to stay", "reacts too slowly to stay"], "ωB97M-V": ["reacts too slowly to stay", "reacts too slowly to stay", "reacts too slowly to stay"]}}, "log10_of_the_precursor's_uptake_on_W(110)_over_that_on_SiO₂": {"without the inhibitor": {"r²SCAN+rVV10": [0.0, 0.0, 0.0], "rev-vdW-DF2": [0.0, 0.0, 0.0], "optB88-vdW": [0.0, 0.0, 0.0], "spread": [0.0, 0.0, 0.0]}}, "at_250_C": {"the inhibitor": "By r²SCAN+rVV10, on W(110) the inhibitor stays unless it decomposes, and on SiO₂ it reacts too slowly to stay. On W(110) no rate is given for the layer's loss by heat. On SiO₂ the inhibitor would react in about 10^4.9 s, so a longer dose or a slightly lower barrier would leave some of it. On SiO₂ the inhibitor's own barrier is rough, as its top is no saddle.", "without the inhibitor": "By r²SCAN+rVV10, on W(110) the precursor binds by 4.5 eV and stays, and is assumed to be taken up at every collision, which is an upper limit, as any barrier on its way in is left out. On W(110) its bound state already has a bond far longer than in the gas, and so is partly reacted. On SiO₂ the precursor is taken up by reacting (O–H* + HfCp(NMe₂)₃ → O–Hf(C₅H₅)(NMe₂)₂* + HNMe₂), at about 10^4 s⁻¹. Its calculated uptake is within tenfold on the two by all 3 methods. It's over 1 s⁻¹ on both by all 3 methods."}}, "run_times": {"about": "Measured hours of all the calculations that this pair draws on, most of which other records share. A card is a GPU.", "programs": ["dft", "dft", "PET-MAD-S 1.6.0", "dft-python", "simple-dftd3 1.7"], "r²SCAN+rVV10": {"core_hours": 1537.73, "card_hours": 0.39}, "rev-vdW-DF2": {"core_hours": 159.44}, "optB88-vdW": {"core_hours": 177.04}, "HSE06-D3(BJ)": {"core_hours": 5.13, "card_hours": 0.17}, "ωB97M-V": {"core_hours": 23.18, "card_hours": 0.33}, "searches, and other runs": {"core_hours": 512.71, "card_hours": 0.27}}}